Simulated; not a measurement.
{"formula": "MoCrCo2", "space_group": "Fm-3m", "property": "relaxed structure and formation energy", "method": {"name": "r²SCAN", "program": "dft", "known_error": "On magnetic metals in our tests, it missed measured formation enthalpies by 0.08 eV per atom and volumes by 2% on average. Its competing phases and elements may have used any of our builds. Put on one zero, their energies agreed within 0.13 meV per atom in nine of ten, but about one magnetic run in fifty ended in another state."}, "notes": ["A learned potential took the relaxation's first steps, and DFT finished it. No distortion of lower symmetry was looked for, except any that an order of spins or orbitals brings, so the crystal may be unstable against one.", "The hull is built from a list of measured and predicted phases of these elements, in the same method. Most of those were relaxed by a learned potential and then loosely by DFT, which in a few left the potential's cell as it was.", "In our tests the cohesive energies of 22 transition metals missed by 0.4 eV per atom on average, and a compound carries its elements' errors in proportion.", "The states at the Fermi level are averaged over about 0.1 eV.", "The formation energy is relative to bcc Mo, antiferromagnetic bcc Cr and ferromagnetic fcc Co (lower in r²SCAN than its usual form).", "Our list of phases has no other structure of this formula, so none was compared.", "r²SCAN puts the magnetic metals Cr, Fe and Co too low in energy beside many of their compounds, so one that has been made can seem unstable, most of all where that element is among its competing phases. In our tests, the formation energies of CoSb, Co₂P, Zr₂Co, HfCo₂, FeGe, FeSi and Cr₃Si lay about 0.1 to 0.2 eV per atom above measured ones, but those of Pt's alloys with Cr or Fe (CrPt₃, FePt, FePt₃ and Fe₃Pt) lay about as far below.", "r²SCAN can give a metal moments that are too large, or that the real one lacks, and can choose the wrong order."], "caution": "Some of these results are doubtful; see the notes after them.", "structure": {"cell": {"a": 5.867}, "sites": [["Mo", "4a", 0, 0, 0], ["Cr", "4b", 0.5, 0.5, 0.5], ["Co", "8c", 0.25, 0.25, 0.25]], "relaxed_in": "r²SCAN", "before_relaxation": {"source": "a calculated one from the Alexandria database", "space_group": "I4/mmm", "cell": {"a": 3.621, "c": 7.293}, "sites": [["Mo", "2a", 0, 0, 0], ["Cr", "2b", 0, 0, 0.5], ["Co", "4d", 0, 0.5, 0.25]]}}, "values": {"formation_energy_eV_per_atom": 0.117, "energy_above_hull_meV_per_atom": 117, "cohesive_energy_eV_per_atom": 4.53, "band_gap_eV": 0.0, "states_at_fermi_level_per_eV_per_atom": 0.7, "unenhanced_sommerfeld_coefficient_mJ_per_K2_per_mol_of_atoms": 1.66, "density_g_per_cm3": 8.74, "volume_Å3_per_atom": 12.62, "magnetic_order": "ferromagnetic", "kind_of_order_is_decided_in_this_method": true, "net_moment_μB_per_formula_unit": 5.95, "dimensions_of_bonding": 3, "is_polar": false, "nearest_neighbours_Å": {"Cr–Co": 2.54, "Mo–Co": 2.54}, "neighbours": {"Mo": "8 Co at 2.54 Å and 6 Cr at 2.93 Å", "Cr": "8 Co at 2.54 Å and 6 Mo at 2.93 Å", "Co": "4 Mo at 2.54 Å, 4 Cr at 2.54 Å and 6 Co at 2.93 Å"}, "lowest_mixture_of_other_formulas": [{"formula": "Co", "share_of_atoms": 0.5}, {"formula": "Cr", "share_of_atoms": 0.25}, {"formula": "Mo", "share_of_atoms": 0.25}], "energy_above_that_mixture_meV_per_atom": 117}, "notes_on_the_results": {"notes": ["The crystal's relaxation moved far from the starting structure.", "The crystal's relaxation began in space group I4/mmm with 4 atoms in the primitive cell, and ended within 0.03 Å of the higher symmetry of space group Fm-3m."]}, "run_times": {"relaxation_and_ground_state": ["The learned potential PET-OMat, first guess at the structure, which DFT may not use (4 atoms): 11 s on 4 vCPUs (AMD EPYC).", "r²SCAN single point, 22 runs: from 6 s (4 atoms, 1,024 k-points, spin-polarised, light settings) to 44 s (16 atoms, 243 k-points, spin-polarised, light settings) on 4 vCPUs (Intel Xeon), summing to 5.9 min.", "r²SCAN single point, 5 runs (spin-polarised, light settings): from 12 s to 24 s (both of those: 8 atoms, 512 k-points) on 16 vCPUs (Intel Xeon), summing to 1.7 min.", "r²SCAN relaxation, 4 runs (4 atoms, spin-polarised): from 11 s (9×9×9 k-mesh, 4 steps) to 31 s (800 k-points, 6 steps) on 4 vCPUs (Intel Xeon), summing to 93 s.", "r²SCAN relaxation, 13 runs (spin-polarised): from 10 s (4 atoms, 16×16×16 k-mesh, 4 steps) to 85 s (8 atoms, 480 k-points, 11 steps) on 16 vCPUs, summing to 7.7 min.", "r²SCAN single point, 2 runs (4 atoms, spin-polarised, light settings): 31 s (864 k-points) and 53 s (1,024 k-points) on 4 vCPUs (Intel Xeon).", "r²SCAN single point with band energies (4 atoms, 16×16×16 k-mesh, bands at 145 k-points, spin-polarised): 22 s on 4 vCPUs (Intel Xeon).", "Together these used 3.1 vCPU-hours."]}}